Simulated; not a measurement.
{"formula": "C16H11N3", "space_group": "P-1", "property": "band gap under pressure", "method": {"name": "r²SCAN+rVV10, from cells of slightly less and more volume with the shape and atoms relaxed, at 0 K", "program": "dft", "known_error": "In our tests of r²SCAN on nine mostly stiff crystals without moments, the gap's dE/d ln V was on average 1.0 eV from the measured one and its dE/dP 7 meV per GPa, though a soft crystal's error per GPa can be many times that."}, "notes": ["Its molecules, chains or layers are only weakly bound to one another, so the modulus, and any slope per GPa, is rough."], "caution": "The crystal's structure or ground state is in some doubt; see the notes after the results.", "structure": {"cell": {"a": 8.393, "b": 8.901, "c": 8.845, "alpha": 62.94, "beta": 76.4, "gamma": 76.71}, "sites": [["C", "2i", 0.0095, 0.2608, 0.0216], ["C", "2i", 0.0217, 0.801, 0.257], ["C", "2i", 0.0253, 0.297, 0.1574], ["C", "2i", 0.0444, 0.8347, 0.3924], ["C", "2i", 0.122, 0.2534, 0.7443], ["C", "2i", 0.1333, 0.7933, 0.9784], ["C", "2i", 0.1424, 0.2852, 0.8796], ["C", "2i", 0.1529, 0.8237, 0.1137], ["C", "2i", 0.1647, 0.352, 0.1559], ["C", "2i", 0.1881, 0.8865, 0.3867], ["C", "2i", 0.2869, 0.3399, 0.8842], ["C", "2i", 0.2973, 0.3715, 0.0188], ["C", "2i", 0.3001, 0.8765, 0.114], ["C", "2i", 0.3146, 0.4212, 0.4891], ["C", "2i", 0.3179, 0.9068, 0.2467], ["C", "2i", 0.4449, 0.2194, 0.4297], ["H", "2i", 0.0544, 0.1779, 0.501], ["H", "2i", 0.0787, 0.7157, 0.7402], ["H", "2i", 0.1738, 0.3851, 0.2571], ["H", "2i", 0.2029, 0.9145, 0.4894], ["H", "2i", 0.2324, 0.8121, 0.8702], ["H", "2i", 0.2677, 0.5432, 0.4931], ["H", "2i", 0.3894, 0.3596, 0.7801], ["H", "2i", 0.3985, 0.8917, 0.0059], ["H", "2i", 0.408, 0.4147, 0.019], ["H", "2i", 0.4306, 0.947, 0.2462], ["H", "2i", 0.4673, 0.8531, 0.6319], ["N", "2i", 0.2523, 0.2769, 0.6028], ["N", "2i", 0.3364, 0.1445, 0.5654], ["N", "2i", 0.4368, 0.3893, 0.3778]], "relaxed_in": "r²SCAN+rVV10", "starting_structure": "a measured one from the Crystallography Open Database"}, "values": {"gap_slope_with_pressure_meV_per_GPa": -138, "gap_slope_with_log_volume_eV": 1.6, "least_direct_gap_slope_with_log_volume_eV": 1.57, "hydrostatic_bulk_modulus_GPa": 11.6}, "ground_state": {"method": "r²SCAN+rVV10", "program": "dft", "energy_above_hull_meV_per_atom": 217, "band_gap_eV": 1.94, "magnetic_order": "none"}, "notes_on_the_results": {"notes": ["With 2% less and more volume (steps of 0.02 in ln V), and the shape and atoms relaxed, the pressure changes by +0.25 and −0.21 GPa, which is a bulk modulus of 11.6 GPa. Each 1% of volume changes a by 0.38%, b by 0.35% and c by 0.29%, and the angles too.", "The r²SCAN+rVV10 gap changes by −32 meV when squeezed and by +32 meV when stretched, so dE/d ln V is 1.60 eV and dE/dP is −137.8 meV per GPa.", "The least direct gap changes by −32 meV when squeezed and by +31 meV when stretched, so its dE/d ln V is 1.57 eV and its dE/dP is −134.9 meV per GPa.", "The remaining notes are on the crystal's structure and ground state.", "In our tests on crystals of molecules, so narrow a gap in r²SCAN+rVV10 was typically 25 to 40% narrower than HSE06's, which may itself be too narrow."]}, "run_times": {"this_property": ["r²SCAN+rVV10 relaxation in a fixed cell, 11 runs (60 atoms, 80 k-points): from 38 s (1 step) to 2.5 min (9 steps) on 16 vCPUs, summing to 17 min.", "r²SCAN+rVV10 single point with band energies, 3 runs (60 atoms, 3×3×3 k-mesh): from 24 s (bands at 54 k-points) to 42 s (bands at 63 k-points) on 16 vCPUs (Intel Xeon), summing to 93 s.", "Together these used 5.0 vCPU-hours."]}}